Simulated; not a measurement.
{"formula": "Zr3Rh2", "space_group": "P4/mmm", "property": "plasma frequency and Fermi velocity", "method": {"name": "r²SCAN", "program": "The DFT code and BoltzTraP2 26.3.1", "known_error": "In our tests on 28 metals, its plasma frequencies missed the measured ones by 13% in the median and were mostly too high, most of all in the magnets Fe and FeSn, at 1.7 and 2.6 times the measured."}, "notes": ["BoltzTraP2 interpolated the bands from 720 irreducible k-points. The sums over the Fermi surface are at 300 K, without spin–orbit coupling. The plasma frequency is Drude's, unscreened. All electrons are taken to have one mean free path λ, which isn't calculated. Correlations that make electrons heavier are left out."], "values": {"plasma_frequency_eV": 4.16, "rms_fermi_velocity_1e5_m_per_s": 4.07, "resistivity_times_mean_free_path_1e-16_ohm_m2": 12.3, "lowest_plasma_frequency_eV": 3.08, "highest_plasma_frequency_eV": 4.6, "resistivity_times_mean_free_path_along_best_axis_1e-16_ohm_m2": 9.87, "resistivity_times_mean_free_path_along_worst_axis_1e-16_ohm_m2": 23.7}, "structure": {"cell": {"a": 3.329, "c": 16.867}, "sites": [["Zr", "1a", 0, 0, 0], ["Zr", "1d", 0.5, 0.5, 0.5], ["Zr", "2g", 0, 0, 0.1891], ["Zr", "2g", 0, 0, 0.3783], ["Rh", "2h", 0.5, 0.5, 0.0944], ["Rh", "2h", 0.5, 0.5, 0.2804]], "relaxed_in": "r²SCAN", "starting_structure": "a calculated one from the Alexandria database"}, "ground_state": {"method": "r²SCAN", "program": "dft", "energy_above_hull_meV_per_atom": 47, "magnetic_order": "none"}, "notes_on_the_results": {"notes": ["The plasma frequency is 4.60 eV in the ab plane and 3.08 along c, with a root mean square of 4.16. On their own k-mesh, these sums have 0.75 states per eV and atom at the Fermi level.", "The resistivity times λ is 9.87 × 10⁻¹⁶ Ω m² in the ab plane and 23.7 along c, with a harmonic mean of 12.3."]}, "run_times": {"this_property": ["r²SCAN single point with band energies (10 atoms, 288 k-points, bands at 56 k-points): 24 s on 4 vCPUs (AMD EPYC).", "r²SCAN single point with band energies, 6 runs (10 atoms, 288 k-points): from 11 s (bands at 128 k-points) to 25 s (bands at 720 k-points) on 16 vCPUs (AMD EPYC), summing to 1.8 min.", "BoltzTraP2, band interpolation and Boltzmann transport, 4 runs (10 atoms, 10 bands): from 3 s (56 irreducible k-points) to 7 s (720 irreducible k-points) on 4 vCPUs (Intel Xeon), summing to 18 s.", "Together these used 31 vCPU-minutes."]}}